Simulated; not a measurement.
{"formula": "BiTeCl", "space_group": "P6_3mc", "property": "Seebeck coefficient against doping and temperature", "of": {"carriers": "electrons"}, "method": {"name": "Boltzmann equation at a constant relaxation time, on HSE06's bands with spin–orbit coupling, as our own script fitted them to its levels and r²SCAN's", "program": "The DFT code and BoltzTraP2 26.3.1", "known_error": "In our tests on 16 doped crystals with gaps under 1 eV in r²SCAN, it missed 66 measured coefficients by 20 μV/K in the median, and nine in ten by under 70. Our checks add no k-points between the lines that a note describes, so a value can occasionally be off by several times what they show, above all where many bands cross near an edge, as in a supercell."}, "notes": ["Each mass is that of one parabolic band with as many electrons and the same conductivity or Seebeck coefficient. Those are of the electrons alone, and count the undoped crystal's own among them.", "The values without an axis are for grains of all orientations side by side.", "While one sign of carrier conducts, the coefficient depends on how the relaxation time changes with energy, and not on its length. The second set of values has scattering in proportion to the density of states, which in doped crystals missed measurements by more, nearly always falling short, and sometimes had the wrong sign.", "The highest power factor is sought among the dopings of 10¹⁷ to 10²¹ per cm³ that give the coefficient the carriers' own sign, and leave the Fermi level within 0.5 eV of the gap.", "Doping only moves the Fermi level in the static crystal's bands, which is crude at 10²¹ per cm³. Phonon drag and polarons are left out, and whether the crystal can be so doped or so heated isn't calculated.", "The remaining notes are on the crystal's structure and ground state.", "Without spin–orbit coupling, the gap in r²SCAN+rVV10 of a compound of Pb, Bi or Po can be far wider than the real one, as it is in PbTe and Bi₂Te₃.", "With spin–orbit coupling a gap in r²SCAN+rVV10 is usually too narrow, so it needn't be nearer the real one than the gap without."], "caution": "Some of these results are doubtful; see the notes after them.", "values": {"net_doping_per_cm3": [1e+18, 1e+19, 1e+20, 1e+21], "seebeck_coefficient_microvolt_per_K": {"300 K": [-334, -151, -50, null], "600 K": [-428, -236, -94, null], "900 K": [-452, -296, -134, null]}, "seebeck_coefficient_with_scattering_by_density_of_states_microvolt_per_K": {"300 K": [-302, -114, -1, null], "600 K": [-369, -175, -22, null], "900 K": [-397, -220, -51, null]}, "seebeck_coefficient_by_axis_microvolt_per_K": {"a": {"300 K": [-336, -153, -51, null], "600 K": [-430, -239, -96, null], "900 K": [-463, -299, -135, null]}, "c": {"300 K": [-312, -124, -13, null], "600 K": [-385, -192, -35, null], "900 K": [-279, -242, -87, null]}}, "conductivity_over_relaxation_time_1e18_per_ohm_m_s": {"300 K": [0.11, 1.1, 9.7, null], "600 K": [0.11, 1.1, 9.0, null], "900 K": [0.11, 0.96, 8.0, null]}, "conductivity_over_relaxation_time_by_axis_1e18_per_ohm_m_s": {"a": {"300 K": [0.16, 1.6, 14, null], "600 K": [0.15, 1.5, 13, null], "900 K": [0.15, 1.4, 12, null]}, "c": {"300 K": [0.028, 0.25, 1.1, null], "600 K": [0.021, 0.19, 0.92, null], "900 K": [0.019, 0.14, 0.79, null]}}, "undoped_seebeck_coefficient_microvolt_per_K": {"600 K": -316, "900 K": -255}, "undoped_seebeck_coefficient_with_scattering_by_density_of_states_microvolt_per_K": {"600 K": -516, "900 K": -370}, "undoped_seebeck_coefficient_by_axis_microvolt_per_K": {"a": {"600 K": -412, "900 K": -323}, "c": {"600 K": 304, "900 K": 264}}, "undoped_conductivity_over_relaxation_time_1e18_per_ohm_m_s": {"600 K": 0.0018, "900 K": 0.038}, "undoped_conductivity_over_relaxation_time_by_axis_1e18_per_ohm_m_s": {"a": {"600 K": 0.0024, "900 K": 0.051}, "c": {"600 K": 0.00073, "900 K": 0.013}}, "undoped_carriers_of_each_sign_per_cm3": {"600 K": 1.2e+16, "900 K": 2.9e+17}, "fermi_level_above_the_conduction_band_bottom_eV": {"300 K": [-0.04, 0.04, 0.23, null], "600 K": [-0.13, 0.0, 0.21, null], "900 K": [-0.25, -0.06, 0.18, null]}, "conductivity_mass_in_electron_masses": {"300 K": [0.25, 0.25, 0.29, null], "600 K": [0.26, 0.26, 0.31, null], "900 K": [0.29, 0.29, 0.35, null]}, "seebeck_mass_in_electron_masses": {"300 K": [0.29, 0.29, 0.36, null], "600 K": [0.3, 0.3, 0.36, null], "900 K": [0.33, 0.33, 0.37, null]}, "highest_power_factor_over_relaxation_time_1e10_W_per_m_K2_s": {"300 K": 2.6, "600 K": 8.1, "900 K": 14}, "doping_at_that_power_factor_per_cm3": {"300 K": 1e+19, "600 K": 7e+19, "900 K": 9e+19}, "seebeck_coefficient_at_that_power_factor_microvolt_per_K": {"300 K": -128, "600 K": -113, "900 K": -138}, "gap_of_these_bands_eV": 0.78}, "structure": {"cell": {"a": 4.257, "c": 12.628}, "sites": [["Bi", "2b", "1/3", "2/3", 0], ["Te", "2b", "1/3", "2/3", 0.3619], ["Cl", "2a", 0, 0, 0.1324]], "relaxed_in": "r²SCAN+rVV10", "starting_structure": "a calculated one from the Materials Project"}, "ground_state": {"method": "r²SCAN+rVV10", "program": "dft", "energy_above_hull_meV_per_atom": 0, "magnetic_order": "none"}, "notes_on_the_results": {"notes": ["The bands are r²SCAN's, corrected by a fit to HSE06's own levels at 42 k-points. Near the edges the fit misses a point that is left out of it by about 2 meV, on average.", "The bands have a gap of 0.78 eV, against a gap of 0.62 eV in r²SCAN with spin–orbit coupling. HSE06 was made self-consistent on a thin k-mesh, which can widen a narrow gap by about 0.05 eV.", "The sums count the calculated bands' states within 1.2 eV of the band edges, with BoltzTraP2's limit on the Fermi function's argument (fd._FD_XMAX) set to 60. For the second set, our script finds the mean squared velocity at each energy in bins of 0.005 meV, on up to eight randomly shifted k-meshes.", "BoltzTraP2 interpolated the bands from 188 k-points that symmetry leaves distinct, and misses further points near the edges by about 2 meV. The crystal's lattice planes lie up to 12.6 Å apart, so each k-point near a band edge was put on a line of 12 across the zone, at right angles to those planes. As a check, the sums were repeated with lines of half as many, and with a Fourier series that is smoother from one line to the next, each time with other random shifts. That changes the given tables of Seebeck coefficients and conductivities by 5% or less, with a coefficient's size taken as at least 86 μV/K and at most 500.", "The undoped crystal's own electrons and holes change the coefficient by 10 μV/K or more up to 10¹⁸ per cm³ at 900 K, and the second set's often at heavier doping and lower temperature too. Those values hang on the gap, and on giving electrons and holes the same relaxation time.", "The undoped values hang on the gap, and the coefficient above all on the assumption that electrons and holes have the same relaxation time. At 600 K they hold only for a perfect crystal, since a real one's defects can outnumber so few carriers. At 300 K so few carriers cross the gap that they aren't given.", "A null Seebeck coefficient at one doping is where the Fermi level would lie over 0.5 eV beyond the gap, which wasn't calculated."]}, "run_times": {"this_property": ["r²SCAN single point, 2 runs (6 atoms): 6 s (54 k-points) and 10 s (243 k-points) on 4 vCPUs (AMD EPYC).", "r²SCAN single point with band energies, 4 runs (6 atoms, 54 k-points): from 7 s (bands at 3 k-points) to 11 s (bands at 48 k-points) on 4 vCPUs (AMD EPYC), summing to 36 s.", "r²SCAN+SOC single point with band energies, 5 runs (6 atoms, 54 k-points): from 16 s (bands at 8 k-points) to 29 s (bands at 26 k-points) on 4 vCPUs (AMD EPYC), summing to 1.9 min.", "r²SCAN+SOC single point with band energies (6 atoms, 54 k-points, bands at 54 k-points): 15 s on 16 vCPUs (AMD EPYC).", "Gaussian-process model of a hybrid's correction to the bands, 3 runs: 1 to 2 s each on 4 vCPUs (AMD EPYC), summing to 4 s.", "HSE06+SOC single point with band energies, 2 runs (6 atoms, 32 k-points, light settings): 2.4 min (bands at 15 k-points) and 3.0 min (bands at 19 k-points) on 16 vCPUs (AMD EPYC).", "r²SCAN+SOC single point with band energies (6 atoms, 54 k-points, bands at 80 k-points): 18 s on 16 vCPUs (Intel Xeon).", "BoltzTraP2, band interpolation and Boltzmann transport, 3 runs (6 atoms, 12 bands): from 24 s to 36 s (both of those: 188 irreducible k-points) on 4 vCPUs (Intel Xeon), summing to 90 s.", "Together these used 1.9 vCPU-hours."]}}